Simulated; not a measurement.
{"formula": "CsBiF6", "space_group": "R-3", "property": "point defect", "of": {"defect": "interstitial Cs"}, "method": {"name": "r²SCAN supercell at one k-point, searched from several starting structures in PBEsol, corrected for its size, and set against HSE06's band edges", "program": "VASP 6.6.1, with our DFT code for the band edges and the permittivity, and pydefect 0.10.1 for the correction"}, "notes": ["Charges from +1 to −1 were calculated, in a supercell of 48 atoms whose images lie 9.6 Å apart. There, at one mean-value k-point, away from Γ, VASP relaxed four defect structures with PBEsol, and then, with r²SCAN, the best at each charge that the defect held. A relaxation stops, often at its first step in the second functional, once it is predicted to gain under 4 meV more in the first or 8 meV in the second, and that gain is counted. One that runs out of steps may have up to 50 meV left. The size correction (after Kumagai and Oba) uses a static permittivity of 5.0 to 5.3 by axis.", "Only its likeliest places were calculated, so a lower one may have been missed.", "The remaining notes are on the crystal's structure and ground state.", "The gap of a halide in r²SCAN is typically 25 to 35% too narrow, by our tests."], "caution": "Some of these results are doubtful; see the notes after them.", "values": {"stable_charges": null, "transition_levels": null, "formation_energy_with_fermi_level_at_valence_band_top_eV": null, "formation_energy_with_fermi_level_in_mid_gap_eV": null}, "structure": {"cell": {"a": 7.975, "c": 8.173}, "sites": [["Cs", "3a", 0, 0, 0], ["Bi", "3b", 0, 0, 0.5], ["F", "18f", 0.0503, 0.2229, 0.6456]], "relaxed_in": "r²SCAN", "starting_structure": "a measured one from the Crystallography Open Database"}, "ground_state": {"method": "r²SCAN", "program": "our DFT code", "energy_above_hull_meV_per_atom": 0, "magnetic_order": "none"}, "notes_on_the_results": {"notes": ["The band edges are HSE06's, by our DFT code, 5.4 eV apart. Aligned by the mean electrostatic potential, HSE06's valence-band top lies 1.10 eV below r²SCAN's, and its conduction-band bottom 0.41 eV above r²SCAN's, whose gap is 3.89 eV with the supercell's settings. These values leave out spin–orbit coupling, which widens the ground state's gap by 0.02 eV. Unless it is said below, a deep level stays put while those edges move, so its depth changes by that edge's shift.", "The defect's levels aren't settled, since at a charge of +1 and −1 the whole cell rearranged. Started from the same rearrangement, the perfect supercell gains nothing that matters in PBEsol, so the rearrangement is the defect's own, and reaches too far for this cell.", "These further numbers aren't settled. States at a charge of +1 and −1 aren't counted, since the whole cell rearranged. If they are counted, then by r²SCAN's own states, at +1 and −1, (+1/−1) lies 1.08 eV below the conduction-band bottom. The formation energy in mid-gap is then 0.44 eV, under the conditions of growth that favour the defect most."], "on_the_method": {"known_error": "This sort of defect wasn't checked systematically, but donors' levels deeper than 0.1 eV were 0.4 eV from measured ones on average, and anion vacancies' 0.6 eV; formation energies were 0.5 eV off for Schottky and Frenkel pairs, nearly all in halides, and a like calculation of neutral oxygen vacancies was 0.8 eV off."}}, "run_times": {"this_property": ["Our DFT code, r²SCAN single point (8 atoms, 81 k-points): 3 s on 4 vCPUs (AMD EPYC 9R45).", "Our DFT code, HSE06 single point with band energies (8 atoms, 54 k-points, bands at 1 k-point): 17 s on 16 vCPUs (Intel Xeon).", "Our DFT code, r²SCAN single point with band energies (8 atoms, 128 k-points, bands at 4 k-points): 7 s on 4 vCPUs (Intel Xeon).", "Our DFT code, r²SCAN DFPT Γ-point phonons, permittivity and Born charges with their ground state (8 atoms, 81 k-points, further k-points of its own for the field's response): 14 s on 16 vCPUs (AMD EPYC).", "pydefect, finite-size charge corrections, 6 runs: 2 to 3 s each on 4 vCPUs (Intel Xeon), summing to 13 s.", "Its runs, timed or not, include those on the perfect crystal, and any on an element, but not those behind its hull of competing phases."]}}